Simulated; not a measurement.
{"formula": "CsLiZn2Cl6", "space_group": "C2/c", "property": "effective masses", "method": {"name": "r²SCAN+rVV10 without spin–orbit coupling or phonons, as the bare bands' conductivity masses, averaged over each edge's carriers at 300 K", "program": "The DFT code and BoltzTraP2 26.3.1", "known_error": "We have no test on bands as narrow as its holes', whose masses depend strongly on the functional, and whose real carriers often hop as small polarons, while in our tests the electrons' masses of 12 semiconductors were 8% off HSE06's."}, "notes": ["A carrier's mass is the harmonic mean over directions.", "The distance to the next band is the least at one k-point, among the states within 0.1 eV of the edge.", "The remaining notes are on the crystal's structure and ground state.", "The gap of a halide in r²SCAN+rVV10 is typically 25 to 35% too narrow, by our tests."], "caution": "The crystal's structure or ground state is in some doubt; see the notes after the results.", "structure": {"cell": {"a": 13.348, "b": 12.677, "c": 6.439, "beta": 104.36}, "sites": [["Cs", "4e", 0, 0.1228, 0.25], ["Li", "4e", 0, 0.7264, 0.25], ["Zn", "8f", 0.2161, 0.4272, 0.2435], ["Cl", "8f", 0.0665, 0.364, 0.0567], ["Cl", "8f", 0.1293, 0.1317, 0.7934], ["Cl", "8f", 0.222, 0.4033, 0.604]], "relaxed_in": "r²SCAN+rVV10", "starting_structure": "a calculated one from the Alexandria database"}, "values": {"electron_mass_mₑ": 0.53, "electron_masses_by_direction_mₑ": {"at 23° from [10−1]": 0.48, "at 16° from [101]": 0.53, "along b": 0.59}, "electron_density_of_states_mass_mₑ": 0.52, "effective_density_of_conduction_states_at_300_K_per_cm3": 9.3e+18, "conduction_bottom_at": "Γ", "distance_to_the_next_conduction_band_eV": 0.97, "hole_mass_mₑ": 3.2, "hole_masses_by_direction_mₑ": {"at 2° from [10−1]": 1.5, "at 24° from the normal to the ab plane": 4.1, "along b": 19}, "hole_density_of_states_mass_mₑ": 3.5, "effective_density_of_valence_states_at_300_K_per_cm3": 1.7e+20, "valence_top_at": "Γ", "distance_to_the_next_valence_band_eV": 0.01}, "ground_state": {"method": "r²SCAN+rVV10", "program": "dft", "energy_above_hull_meV_per_atom": 64, "magnetic_order": "none"}, "notes_on_the_results": {"notes": ["The remaining notes are on the crystal's structure and ground state.", "The crystal's relaxation moved far from the starting structure."]}, "run_times": {"this_property": ["r²SCAN+rVV10 single point with band energies, 5 runs (20 atoms, 24 k-points): from 6 s (bands at 33 k-points) to 22 s (bands at 320 k-points) on 16 vCPUs (AMD EPYC), summing to 72 s.", "BoltzTraP2, band interpolation and Boltzmann transport (20 atoms, 6 bands, 325 irreducible k-points): 3 s on 4 vCPUs (AMD EPYC).", "Together these used 19 vCPU-minutes."]}}